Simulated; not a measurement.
{"formula": "CaLa2Pd4Ga2", "space_group": "C2/m", "property": "electric field gradients and quadrupole couplings", "method": {"name": "r²SCAN", "program": "our DFT code", "known_error": "In our tests on 74 crystals, 83 quadrupole couplings of various elements lay typically 10% from the measured ones, and within 25% four times in five, though small ones can be far off."}, "notes": ["The gradients are for atoms at rest. Vzz is the tensor's principal value of largest size. A coupling is the size of eQVzz/h, for the isotope's tabulated quadrupole moment Q (Stone, IAEA, INDC(NDS)-0833, 2021). A site's number counts its element's sites in the structure's order."], "caution": "Some of these results are doubtful; see the notes after them.", "values": {"sites": {"Ca": {"Vzz_1e21_V_per_m2": -2.92, "asymmetry": 0.52, "isotope": "43Ca", "quadrupole_coupling_size_MHz": 2.88, "highest_NQR_line_MHz": 0.601}, "La": {"Vzz_1e21_V_per_m2": 6.33, "asymmetry": 0.08, "isotope": "139La", "quadrupole_coupling_size_MHz": 31.5, "highest_NQR_line_MHz": 6.75}, "Pd1": {"Vzz_1e21_V_per_m2": 15.6, "asymmetry": 0.63, "isotope": "105Pd", "quadrupole_coupling_size_MHz": 250, "highest_NQR_line_MHz": 70.2}, "Pd2": {"Vzz_1e21_V_per_m2": 11.1, "asymmetry": 0.05, "isotope": "105Pd", "quadrupole_coupling_size_MHz": 177, "highest_NQR_line_MHz": 53.2}, "Ga": {"Vzz_1e21_V_per_m2": 9.07, "asymmetry": 0.15, "Vzz_axis": "at 83° to its shortest bond (to Pd)", "isotope": "69Ga", "quadrupole_coupling_size_MHz": 37.5, "highest_NQR_line_MHz": 18.8}}}, "structure": {"cell": {"a": 10.402, "b": 4.4, "c": 8.74, "beta": 98.23}, "sites": [["Ca", "2a", 0, 0, 0], ["La", "4i", 0.3819, 0, 0.6241], ["Pd", "4i", 0.0908, 0, 0.6357], ["Pd", "4i", 0.2708, 0, 0.9119], ["Ga", "4i", 0.3131, 0, 0.2124]], "relaxed_in": "r²SCAN", "starting_structure": "a calculated one from the Open Quantum Materials Database"}, "ground_state": {"method": "r²SCAN", "program": "our DFT code", "energy_above_hull_meV_per_atom": 51, "magnetic_order": "none"}, "notes_on_the_results": {"notes": ["By Löwdin's projections, Ga's p orbital along the axis of Vzz holds 0.74 electrons, and the two across it 0.85 each on average. These counts move charge from anions to cations, so they compare only between sites with like neighbours, and to about 0.03 electron. In our tests an imbalance of under 0.2 electron followed the gradient poorly.", "The gradient at Pd1 and Pd2 is what is left of large parts that cancel. In our repeats of gradients over 0.3 × 10²¹ V/m² that passed our other checks, our DFT code's and VASP's sizes differed by over a quarter at 3 of 36 sites of Pd and 12 of 55 of Pt.", "At Ca, La, Pd1 and Pd2, a coarser mesh of k-points may change the gradient by up to a quarter, or by 0.04 × 10²¹ V/m² where it is small."]}, "run_times": {"this_property": ["Our DFT code, r²SCAN single point with electric field gradients, 2 runs (9 atoms): 41 s (1,080 k-points) and 75 s (2,240 k-points) on 16 vCPUs (Intel Xeon).", "Our DFT code, r²SCAN single point (9 atoms, 480 k-points): 25 s on 16 vCPUs (Intel Xeon).", "Together these used 38 vCPU-minutes."]}}